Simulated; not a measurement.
{"formula": "Y2Ru5SiB2", "space_group": "P4/mbm", "property": "orbital make-up of the electronic states", "method": {"name": "r²SCAN, with Löwdin's projections of the states", "program": "our DFT code", "known_error": "In our tests on 61 crystals, our DFT code and VASP agreed within 0.05 eV on a centre and 1 point on a share nine times in ten, but another choice of orbitals often changes a share by 10 to 60% of itself, and typically moves a centre by 0.1 eV, or by 0.3 for an early metal's d and 0.7 for a metal's p."}, "notes": ["Our DFT code projects the states on free atoms' orbitals, made orthogonal by Löwdin's method, and our own script averages over energy, so counts and shares are approximate.", "A shell's centre is the mean energy of the middle 80% of its filled states, over all its element's atoms, and its marks are the means around their 10% and 90% points. Its count includes its share of the bonds, so a formally empty shell has one too.", "Energies are from the Fermi level, and states are counted down to −12 eV, or −17 for Y 4d, Si 3p and B 2p. A shell may have gaps between its marks, so its centre is a mean and needn't be a level. Weight in a distant band can pull a mark far out, and the centre too.", "Densities of states are of both spins, and are converged to about 5%, except beside narrow peaks and in dips. Those at the Fermi level are averaged over about 0.1 eV, so beside a steep edge they take in its tail.", "The rest of the states lies in shells that aren't named, such as most elements' outer s, or in no orbital, as between the atoms. Most metals' empty p shells aren't projected on, so their neighbours' counts and shares take in part of that weight.", "The d shell of Y is wide enough to take in part of the neighbours' states, so its weight in the filled states and at the Fermi level can be too high."], "values": {"filled_shells": {"Y 4d": {"electrons_per_atom": 2.1, "centre_eV": -2.61, "lower_mark_eV": -6.2, "upper_mark_eV": -0.6}, "Ru 4d": {"electrons_per_atom": 7.3, "centre_eV": -2.23, "lower_mark_eV": -4.8, "upper_mark_eV": -0.5}, "Si 3p": {"electrons_per_atom": 2.7, "centre_eV": -3.62, "lower_mark_eV": -6.0, "upper_mark_eV": -1.1}, "B 2p": {"electrons_per_atom": 2.4, "centre_eV": -3.57, "lower_mark_eV": -5.3, "upper_mark_eV": -1.1}}, "states_at_the_fermi_level_per_eV_per_atom": 0.71, "mean_states_per_eV_per_atom_in_ranges_from_the_fermi_level": {"−1.5 to 0 eV": 1.16, "−0.3 to 0 eV": 0.81, "0 to 0.3 eV": 0.48, "0 to 1.5 eV": 0.27}, "shares_at_the_fermi_level_percent": {"Ru 4d": 79, "Y 4d": 8, "B 2p": 4, "Si 3p": 2, "the rest": 7}, "states_at_the_fermi_level_per_eV_per_atom_of_its_element": {"Y 4d": 0.28, "Ru 4d": 1.13, "Si 3p": 0.17, "B 2p": 0.14}}, "structure": {"cell": {"a": 9.456, "c": 3.058}, "sites": [["Y", "4g", 0.1758, 0.6758, 0], ["Ru", "2c", 0, 0.5, 0.5], ["Ru", "8j", 0.0677, 0.2121, 0.5], ["Si", "2a", 0, 0, 0], ["B", "4g", 0.377, 0.877, 0]], "relaxed_in": "r²SCAN", "starting_structure": "a calculated one from the Alexandria database"}, "ground_state": {"method": "r²SCAN", "program": "our DFT code", "energy_above_hull_meV_per_atom": 40, "magnetic_order": "none"}, "notes_on_the_results": {"notes": ["Within 1.5 eV of the Fermi level the density of states, per eV and atom and averaged over about 0.1 eV, is highest (1.52) at −1.25 eV. It stays above half of that from −1.93 to −0.08 eV, which reaches beyond those 1.5 eV. Within 1.5 eV of the Fermi level it is lowest (0.052) at +1.40 eV."]}, "run_times": {"this_property": ["Our DFT code, r²SCAN single point with density of states (20 atoms, 192 k-points, 1,029-point k-mesh for the density of states): 28 s on 16 vCPUs (AMD EPYC)."]}}